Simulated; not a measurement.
{"formula": "Sr4GaMoO8", "space_group": "Cmmm", "property": "dielectric response", "method": {"name": "r²SCAN+U (U = 2.7 eV on Mo) finite displacements for the vibrations and the Born charges, by forces and Berry phases, and HSE06 perturbation theory for the electronic permittivity, at 0 K, in its magnetic order", "program": "dft", "known_error": "In our tests of this method on magnetic insulators in which HSE06 gave a value, most of them with a U, the electronic permittivity was typically 5% from the measured one (12 crystals, whose mean errors reached 10%), and the static one typically 7% (15, many measured at room temperature, whose mean errors reached 21%), but no tested crystal had a moment on a 4d or 5d metal."}, "notes": ["Perturbation theory here doesn't take r²SCAN with spin, so the electronic permittivity is HSE06's, on the same structure.", "The indices and the reflectance, at normal incidence, hold well below the gap and above the vibrations, and the polarisability is by Clausius and Mossotti's relation. A single permittivity is a mean over directions, and the single index and the reflectance follow from the mean electronic permittivity. The principal indices are listed lowest first, and the birefringence is their spread.", "Tensors have x along a and y in the plane of a and b, and a Born tensor is that of the atom at its site's listed position, with a row for each direction of the field. An element's sites are numbered in the structure's order.", "The listed frequencies are harmonic, at Γ and transverse, with each degenerate set given once, and a negative one is imaginary. Stability away from Γ wasn't calculated.", "The remaining notes are on the crystal's structure and ground state.", "The gap in r²SCAN+U may be too narrow, but a U on Mo or W can also open a gap in a crystal that is really a metal.", "r²SCAN+U can choose the wrong magnetic order, or give one to a crystal that really has none.", "A U can give moments to a compound with one d electron that really has none, as it does the metal SrVO₃, and VO₂, whose ions really pair."], "caution": "Some of these results are doubtful; see the notes after them.", "structure": {"cell": {"a": 5.487, "b": 12.633, "c": 5.554}, "sites": [["Sr", "4i", 0, 0.3515, 0], ["Sr", "4j", 0, 0.1452, 0.5], ["Ga", "2a", 0, 0, 0], ["Mo", "2c", 0.5, 0, 0.5], ["O", "4i", 0, 0.1579, 0], ["O", "4j", 0, 0.3391, 0.5], ["O", "8o", 0.2549, 0, 0.2508]], "relaxed_in": "r²SCAN+U (U = 2.7 eV on Mo)", "starting_structure": "a guess, made by putting other elements into another crystal's structure, and relaxing or resizing it with learned potentials"}, "values": {"static_permittivity": null, "electronic_permittivity": 4.02, "ionic_permittivity": null, "refractive_index": 2.01, "principal_refractive_indices": [1.994, 2.008, 2.017], "birefringence": 0.023, "reflectance_below_the_gap": 0.112, "electronic_polarisability_Å3_per_formula_unit": 23.1, "static_permittivity_tensor": null, "electronic_permittivity_tensor": [[4.07, 0, 0], [0, 3.97, 0], [0, 0, 4.03]], "born_charges_e": [{"site": "Sr1", "mean": 2.42, "tensor": [[2.17, 0, 0], [0, 2.58, 0], [0, 0, 2.5]]}, {"site": "Sr2", "mean": 2.53, "tensor": [[2.66, 0, 0], [0, 2.77, 0], [0, 0, 2.18]]}, {"site": "Ga", "mean": 4.01, "tensor": [[4.43, 0, 0], [0, 3.18, 0], [0, 0, 4.42]]}, {"site": "Mo", "mean": 6.16, "tensor": [[6.57, 0, 0], [0, 5.35, 0], [0, 0, 6.55]]}, {"site": "O1", "mean": -2.41, "tensor": [[-2.31, 0, 0], [0, -2.69, 0], [0, 0, -2.24]]}, {"site": "O2", "mean": -2.42, "tensor": [[-1.65, 0, 0], [0, -3.77, 0], [0, 0, -1.83]]}, {"site": "O3", "mean": -2.6, "tensor": [[-3.18, 0, -1.23], [0, -1.58, 0], [-1.23, 0, -3.05]]}], "infrared_active_frequencies_cm-1": [106, 117, 139, 141, 148, 197, 212, 212, 233, 245, 255, 260, 286, 358, 367, 384, 475, 495, 640, 649], "permittivity_that_each_adds": null, "other_optical_frequencies_cm-1": [-349, 64, 103, 107, 111, 114, 143, 168, 202, 206, 242, 257, 301, 357, 386, 431, 480, 577, 833], "highest_polar_longitudinal_frequency_cm-1": 765}, "ground_state": {"method": "r²SCAN+U", "program": "dft", "energy_above_hull_meV_per_atom": 0, "magnetic_order": "antiferromagnetic"}, "notes_on_the_results": {"notes": ["The static permittivity is too unsure to count as a result. A vibration at Γ is imaginary, at 349i cm⁻¹, so in r²SCAN+U the crystal would distort, unless zero-point motion or heat holds it. The ions' response holds only at a minimum. Moving the atoms along the vibration at 349i cm⁻¹ would lower the space group to C2/m. As calculated, the static permittivity would be 25.8 along a, 13.3 along b and 25.5 along c, with a mean of 21.6.", "The lowest optical vibration's kinetic energy is 100% O, and the highest one's 100% O.", "By site, the lowest vibration's kinetic energy is 100% O3.", "Where the gap without exact exchange is narrow or closed, as it is here, HSE06's electronic permittivity can be far off.", "The structure's symmetry forbids piezoelectricity.", "For comparison, the crystal was relaxed again and calculated wholly in PBEsol, with a U of 4.38 eV on Mo. Its volume there is 1.3% smaller. Its gap on the k-mesh is then 1.14 eV. That gives a mean electronic permittivity of 4.63 and no firm static one, with the lowest vibration at 334i cm⁻¹. That relaxation, and any run in PBEsol with phonons or Berry phases, count in this record's times, but not in its values."]}, "run_times": {"this_property": ["r²SCAN+U finite-difference Γ-point phonons with their ground state (28 atoms, 72 k-points, spin-polarised): 16 min on 16 vCPUs (Intel Xeon).", "r²SCAN+U single point with Berry-phase polarisation, 21 runs (28 atoms, 7×7×7 k-mesh, spin-polarised): 37 s to 10 min each on 16 vCPUs, summing to 75 min.", "HSE06 single point (28 atoms, 24 k-points, spin-polarised): 8.4 min on 16 vCPUs (Intel Xeon).", "HSE06 DFPT permittivity and Born charges with their ground state (28 atoms, 24 k-points, further k-points of its own for the field's response, spin-polarised): 9.5 min on 32 vCPUs (Intel Xeon).", "PBEsol+U single point, 2 runs (28 atoms, 24 k-points, spin-polarised): 22 to 24 s each on 4 vCPUs (AMD EPYC).", "PBEsol+U single point (28 atoms, 135 k-points, spin-polarised): 14 s on 16 vCPUs (AMD EPYC).", "PBEsol+U search for the lowest filling of the orbitals (28 atoms, 16 k-points, spin-polarised, light settings): 1.9 min on 4 vCPUs (Intel Xeon).", "PBEsol+U relaxation (28 atoms, 24 k-points, spin-polarised, 6 steps): 15 s on 16 vCPUs (AMD EPYC).", "PBEsol+U single point with band energies, 2 runs (28 atoms, 135 k-points, spin-polarised): 17 s (bands at 24 k-points) and 24 s (bands at 47 k-points) on 16 vCPUs (AMD EPYC).", "PBEsol+U DFPT Γ-point phonons, permittivity and Born charges with their ground state (28 atoms, 81 k-points, further k-points of its own for the field's response, spin-polarised): 15 min on 16 vCPUs (Intel Xeon).", "Together these used 36 vCPU-hours."]}}